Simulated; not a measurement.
{"material": "amorphous SiO₂/largely crystalline HfO₂ with an oxide layer of 50% La and 50% Lu, at 10.9×10¹⁴ cations/cm²", "family": "thinner and thicker dipole layers between amorphous silica and largely crystalline hafnia", "design": {"dopant": "La", "codopant": "Lu", "share": 50, "cations": 12}, "added_cations_1e14_per_cm2": {"La": 5.44, "Lu": 5.44}, "method": "Learned potentials made this structure. NEP89 quenched the two films, and PET-MAD relaxed them, and then, with every mass set to 25 u, melted the middle of the stack at 5000 K, held it at 3200 K for 4.5 ps, cooled it to 1400 K in 9 ps and then to 100 K, and relaxed it. r²SCAN in our DFT code at 500 eV (PAW, Γ point, dipole correction) then relaxed it for up to 12 steps, towards 0.12 eV/Å. Atoms tagged 0 stayed where the potentials put them, and those tagged 2 moved as one body. The undoped stacks' and crystalline oxides' values were calculated beforehand in our DFT code, with the same PAW files. A threshold shift is the vacuum step of a blank, which is the same stack with a layer of HfO₂, less this stack's. The blank's layer has as many cations as this one. What HSE06 adds to the blank is taken from a blank with eight. No cell was tested for whether bonds still join the silica to the hafnia.", "check_against_measurements": {"summary": "At these doses this method failed its check, on La, Al and Y. With 4 cations their shifts from the blank were 0.165 V off (root mean square), where predicting no shift gives 0.166, and with 12 they were 0.37 V off, against 0.29. From the stack with no layer, which wasn't the check's zero, they were 0.05 and 0.20 V off. At both doses the three came out in the measured order, and differences between them were 0.04 and 0.31 V off, against 0.26 and 0.47 for predicting none. The measured values were interpolated or scaled from other doses. The other elements, and the gap, thickness and energy, are unchecked.", "properties": {}}, "limits": "There is no silicon channel, gate metal or fixed charge, and the layer was put at the interface by hand. The potentials have no explicit long-range electrostatics. PET-MAD's energies favour large dipoles more than r²SCAN's do, so it probably exaggerates differences between layers. The slab's free faces can set its gap. The melt's height is fixed by an assumed volume for each oxide, which the added thickness mostly repeats.", "zero_of_the_shifts": "The blank only adds HfO₂ to HfO₂, which should shift nothing, yet its vacuum step lies 0.41 ± 0.05 V from that of the stack with no layer, for an unknown cause. So the zero of these shifts is unsure by about that much, and those from the blank were mostly more negative than the measured ones.", "cells": 127, "threshold_shift_V": {"mean": -0.626, "standard_error": 0.07}, "added_thickness_angstrom": {"mean": 4.019, "standard_error": 0.024}, "slab_gap_r2SCAN_plus_HSE06_opening_eV": {"mean": 4.886, "standard_error": 0.045}, "energy_per_cation_from_crystalline_oxide_eV": {"mean": -0.157, "standard_error": 0.022}, "single_cells_shifts_V": [0.08, -0.94, 1.18, -1.58, -0.34, -0.95, -0.66, -1.24, 0.46, -0.59, -1.17, -0.12, 0.64, -1.22, -1.4, -2.68, -0.11, 1.13, -0.62, -0.17, -0.39, -0.41, -1.66, -1.65, -0.41, 0.37, -0.67, -2.62, -0.24, -0.73, -0.38, -0.73, 0.42, -0.92, -0.12, -1.31, 0.16, -0.42, -0.37, -1.39, -1.12, -0.55, -1.09, -0.26, -0.38, -0.61, 0.19, -0.8, 0.48, 0.54, -1.66, -0.17, -0.4, -0.95, -1.86, 0.59, 0.26, 0.43, 0.2, -1.06, -1.09, -1.58, -2.37, -0.5, 0.31, -0.13, -0.74, -0.96, 0.07, -0.32, -0.38, 0.15, 0.92, -0.85, -1.31, 0.04, -0.53, -1.96, -0.47, -1.01, -0.63, -0.22, -0.67, -0.6, -1.16, -0.45, -1.14, 0.0, -0.81, -1.01, -0.11, -1.08, -0.68, -2.06, -0.79, -0.83, -1.2, -1.03, -0.94, -0.36, -0.37, -0.03, -1.26, -0.81, 0.0, 0.48, -1.06, -1.59, 0.29, -1.56, -0.97, -1.65, -0.98, 0.48, -0.24, -0.21, -0.84, -2.44, -0.96, -2.5, 0.48, -0.05, 1.14, -1.91, -1.4, -0.4, -0.69], "report": "Means over 127 cells, each ± its standard error. Learned potentials melted, quenched and relaxed them, and r²SCAN relaxed their middles further.\nLeft out: 1 because the gap was under 0.2 eV.\nThreshold shift from the blank: −0.63 ± 0.07 V. Single cells scatter by 0.79 V, with quartiles of −1.09, −0.62 and −0.12 V.\nThat is a dipole of −0.15 ± 0.02 D for each added cation, counted positive where the hafnia's side is positive.\nFrom the stack with no layer, the shift would be −0.21 ± 0.07 V. At this dose that zero came nearer the measurements, on the three elements that were compared.\nFormal ionic charges on the same atoms, with no electronic screening, would give −0.76 ± 0.37 V from the blank.\nIn 3 of the cells, HSE06 at fixed atoms moves the shift by +0.00 ± 0.02 V. That isn't included.\nMeasured with La alone, in other stacks: −55 mV for each 10¹⁴/cm² (Suarez-Segovia et al., IEEE Electron Device Letters), and −0.35 V from a cap of unknown dose (Sato et al., VLSI Symposium 2008).\nNo measured shift was compared for Lu.\nLa: effective coordination number 5.4, with La–O bonds of 2.43 Å. Of its oxygens, 43% also bind Si and 49% Hf. Its depths have a standard deviation of 2.4 Å.\nLu: effective coordination number 5.3, with Lu–O bonds of 2.20 Å. Of its oxygens, 45% also bind Si and 47% Hf. Its depths have a standard deviation of 2.4 Å.\nAgainst the stack with no layer, Si–O–Si bridges change by −4.3 ± 0.2 a cell, and oxygens on just one Si by +8.7 ± 0.4. Against the blank, whose HfO₂ itself opens about two bridges, they change by −1.9 ± 0.2 and +3.9 ± 0.4.\nThickness added to the stack with no layer: +4.02 ± 0.02 Å. The melt was held 4.16 Å taller, by an assumed 38.2 Å³ for each added cation with its oxygen, so this thickness mostly repeats an input.\nGap of the whole slab: 4.89 ± 0.04 eV, against 5.10 in the blank. It is r²SCAN's mean of 3.86 eV, plus the 1.03 eV that HSE06 adds in 3 of the cells.\nIn r²SCAN the highest filled state lies 91% on O, with 17% in the two unmelted outer layers. In r²SCAN the lowest empty state lies 43% on O, 32% on Hf, 17% on La, with 50% in the two unmelted outer layers. A state's shares are as our DFT code divides it among the atoms, and another division would give other shares.\nEnergy to take in a cation from La₂O₃ (space group 164, relaxed in r²SCAN in VASP) and Lu₂O₃ (space group 206, relaxed in r²SCAN in VASP): −0.16 ± 0.02 eV. It includes what the fast quench leaves in the glass.\nThe blank's layer has as many cations as this one. What HSE06 adds to the blank is taken from a blank with eight. No cell was tested for whether bonds still join the silica to the hafnia.\nr²SCAN's root mean square force on the melted atoms was 0.19 eV/Å before it relaxed them. The largest force left in a cell has a median of 0.11 eV/Å, and is at most 1.76.", "run_times": ["melt and quench of 2 cells with the learned potential PET-MAD, 64 runs (174 atoms): 2,757 to 5,370 s each on 4 vCPUs (AMD EPYC, Intel Xeon).", "r²SCAN relaxation in our DFT code, 128 runs (174 atoms): 119 to 1,285 s each on 16 vCPUs (AMD EPYC, Intel Xeon).", "HSE06 single point in our DFT code, 3 runs (174 atoms): 583 to 1,109 s each on 16 vCPUs (AMD EPYC, Intel Xeon)."]}